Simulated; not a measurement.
{"formula": "Eu8(CN)(CN2)3I9", "space_group": "P3m1", "property": "orbital make-up of the electronic states", "method": {"name": "r²SCAN+rVV10, with Löwdin's projections of the states", "program": "our DFT code", "known_error": "In our tests on 61 crystals, our DFT code and VASP agreed within 0.05 eV on a centre and 1 point on a share nine times in ten, but another choice of orbitals often changes a share by 10 to 60% of itself, and typically moves a centre by 0.1 eV, or by 0.3 for an early metal's d and 0.7 for a metal's p."}, "notes": ["Our DFT code projects the states on free atoms' orbitals, made orthogonal by Löwdin's method, and our own script averages over energy, so counts and shares are approximate.", "A shell's centre is the mean energy of the middle 80% of its filled states, over all its element's atoms, and its marks are the means around their 10% and 90% points. Its count includes its share of the bonds, so a formally empty shell has one too.", "What a shell has below the lowest energy that is counted, as in the 2s bands of N, O and F, is left out, so its count can be short.", "Energies are from the valence-band top, and states are counted down to −12 eV. A shell may have gaps between its marks, so its centre is a mean and needn't be a level. Weight in a distant band can pull a mark far out, and the centre too.", "The shares of the highest filled and the lowest empty state are means over any states that are degenerate with them. Those within 0.3 eV can differ, since a flatter band nearby can outweigh that state.", "The rest of the states lies in shells that aren't named, such as most elements' outer s, or in no orbital, as between the atoms. Most metals' empty p shells aren't projected on, so their neighbours' counts and shares take in part of that weight.", "The d shell of Eu is wide enough to take in part of the neighbours' states, so its weight in the filled states can be too high.", "These states are calculated without spin–orbit coupling, which would split Eu 4f and I 5p.", "The remaining notes are on the crystal's structure and ground state.", "r²SCAN can make the volume of a compound of divalent Eu 5% too small.", "r²SCAN puts europium's filled 4f states too high, so the real gap may be much wider than r²SCAN's.", "With spin–orbit coupling a gap in r²SCAN+rVV10 is usually too narrow, so it needn't be nearer the real one than the gap without.", "r²SCAN+rVV10 can choose the wrong magnetic order, or give one to a crystal that really has none."], "caution": "The crystal's structure or ground state is in some doubt; see the notes after the results.", "values": {"filled_shells": {"Eu 5d": {"electrons_per_atom": 1.0, "centre_eV": -4.99, "lower_mark_eV": -8.0, "upper_mark_eV": -3.0}, "Eu 4f": {"electrons_per_atom": 7.0, "centre_eV": -0.3, "lower_mark_eV": -0.5, "upper_mark_eV": -0.1}, "C 2p": {"electrons_per_atom": 2.0, "centre_eV": -7.33, "lower_mark_eV": -7.7, "upper_mark_eV": -5.6}, "N 2p": {"electrons_per_atom": 3.8, "centre_eV": -6.02, "lower_mark_eV": -8.4, "upper_mark_eV": -3.4}, "I 5p": {"electrons_per_atom": 5.3, "centre_eV": -4.16, "lower_mark_eV": -5.2, "upper_mark_eV": -3.1}}, "shares_within_0.3_eV_of_the_valence_band_top_percent": {"Eu 4f": 98, "Eu 5d": 1}, "shares_within_0.3_eV_of_the_conduction_band_bottom_percent": {"Eu 5d": 51, "C 2p": 21, "N 2p": 10, "Eu 4f": 7, "I 5p": 4, "the rest": 8}, "shares_of_the_highest_filled_state_percent": {"Eu 4f": 98, "I 5p": 1}, "shares_of_the_lowest_empty_state_percent": {"Eu 5d": 44, "C 2p": 27, "N 2p": 11, "Eu 4f": 9, "I 5p": 2, "the rest": 7}, "other_spins_edge_below_the_valence_band_top_eV": 2.83, "other_spins_edge_above_the_conduction_band_bottom_eV": 0.32, "top_and_bottom_have_opposite_spins": false}, "structure": {"cell": {"a": 10.502, "c": 7.726}, "sites": [["Eu", "1a", 0, 0, 0], ["Eu", "1b", "1/3", "2/3", 0.3137], ["Eu", "3d", 0.4678, 0.5322, 0.9165], ["Eu", "3d", 0.8693, 0.1307, 0.3998], ["C", "1a", 0, 0, 0.672], ["C", "3d", 0.1677, 0.8323, 0.1464], ["N", "1a", 0, 0, 0.5192], ["N", "3d", 0.1057, 0.8943, 0.2104], ["N", "3d", 0.2299, 0.7701, 0.0843], ["I", "3d", 0.2027, 0.7973, 0.6171], ["I", "3d", 0.5366, 0.4634, 0.3112], ["I", "3d", 0.8161, 0.1839, 0.8553]], "relaxed_in": "r²SCAN+rVV10", "starting_structure": "a calculated one from the Materials Project"}, "ground_state": {"method": "r²SCAN+rVV10", "program": "our DFT code", "energy_above_hull_meV_per_atom": 4, "magnetic_order": "ferromagnetic"}, "notes_on_the_results": {"notes": ["The remaining notes are on the crystal's structure and ground state.", "The ground state's band edges weren't searched for again with spin–orbit coupling, so its gap with that may be too wide."]}, "run_times": {"this_property": ["Our DFT code, r²SCAN+rVV10 single point with density of states (28 atoms, 4×4×4 k-mesh, 252-point k-mesh for the density of states, spin-polarised): 6.9 min on 16 vCPUs (AMD EPYC)."]}}